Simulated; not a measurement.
{"formula": "C19H13ClN2O2", "space_group": "P-1", "property": "Bader charges", "method": {"name": "r²SCAN+rVV10, with Bader's analysis of the density", "program": "our DFT code", "known_error": "In our tests on over 100 crystals, our DFT code's and VASP's mean charges of an element differed by 0.01 e in the median, and by about 0.3 e at most, in perchlorates, where our DFT code's match a calculation with all the electrons."}, "notes": ["Sites are numbered by element in the order of the structure's list, and are given only where an element's atoms differ by 0.05 e or more.", "A Bader charge is not an oxidation state: in a salt it's usually smaller, and in an alloy it also counts how the atoms share the space.", "Our own script averages the atoms' charges, and gives any maximum of the density on a bond between two like atoms of a non-metal or metalloid to those atoms."], "caution": "The crystal's structure or ground state is in some doubt; see the notes after the results.", "structure": {"cell": {"a": 5.757, "b": 9.684, "c": 14.017, "alpha": 94.95, "beta": 97.11, "gamma": 99.18}, "sites": [["C", "2i", 0.0321, 0.1846, 0.4805], ["C", "2i", 0.0377, 0.6694, 0.3661], ["C", "2i", 0.0724, 0.3113, 0.5525], ["C", "2i", 0.0974, 0.319, 0.1258], ["C", "2i", 0.0809, 0.773, 0.0638], ["C", "2i", 0.1166, 0.1787, 0.981], ["C", "2i", 0.1463, 0.378, 0.2281], ["C", "2i", 0.0989, 0.6317, 0.919], ["C", "2i", 0.1926, 0.9089, 0.332], ["C", "2i", 0.2094, 0.2244, 0.0771], ["C", "2i", 0.1796, 0.5349, 0.8473], ["C", "2i", 0.1922, 0.6764, 0.0145], ["C", "2i", 0.2132, 0.766, 0.3277], ["C", "2i", 0.2268, 0.438, 0.5451], ["C", "2i", 0.2126, 0.5332, 0.6211], ["C", "2i", 0.3569, 1.0071, 0.2985], ["C", "2i", 0.4064, 0.724, 0.288], ["C", "2i", 0.43, 0.1792, 0.7476], ["C", "2i", 0.4567, 0.0389, 0.7418], ["H", "2i", 0.0619, 0.2159, 0.4094], ["H", "2i", 0.042, 0.9429, 0.3603], ["H", "2i", 0.1558, 0.1132, 0.4995], ["H", "2i", 0.1487, 0.8115, 0.1385], ["H", "2i", 0.1481, 0.8747, 0.5253], ["H", "2i", 0.1972, 0.1035, 0.9402], ["H", "2i", 0.3618, 0.1869, 0.1128], ["H", "2i", 0.3242, 0.4577, 0.4853], ["H", "2i", 0.3378, 0.1169, 0.3016], ["H", "2i", 0.3004, 0.6399, 0.6433], ["H", "2i", 0.345, 0.6382, 0.0494], ["H", "2i", 0.2835, 0.2139, 0.7787], ["H", "2i", 0.4353, 0.6162, 0.2867], ["O", "2i", 0.2849, 0.3527, 0.2935], ["O", "2i", 0.3471, 0.4741, 0.854], ["N", "2i", 0.015, 0.5279, 0.7622], ["N", "2i", 0.0491, 0.4691, 0.6741], ["Cl", "2i", 0.2548, 0.9172, 0.7885]], "relaxed_in": "r²SCAN+rVV10", "starting_structure": "a measured one from the Crystallography Open Database"}, "values": {"mean_charges_e": {"C": 0.18, "H": 0.08, "O": -1.2, "N": -0.86, "Cl": -0.28}, "charges_of_unlike_sites_e": {"C1": -0.01, "C2": 0.33, "C3": 0.02, "C4": -0.04, "C5": -0.03, "C6": -0.02, "C7": 1.46, "C8": -0.04, "C9": -0.03, "C10": 0.0, "C11": 1.45, "C12": -0.01, "C13": 0.01, "C14": 0.0, "C15": 0.33, "C16": -0.01, "C17": -0.02, "C18": 0.01, "C19": 0.0, "H1": 0.04, "H2": 0.07, "H3": 0.02, "H4": 0.08, "H5": 0.02, "H6": 0.08, "H7": 0.09, "H8": 0.09, "H9": 0.1, "H10": 0.11, "H11": 0.12, "H12": 0.09, "H13": 0.09, "N1": -0.84, "N2": -0.89}, "mean_basin_volumes_Å3": {"C": 10.3, "H": 6.3, "O": 18.6, "N": 10.1, "Cl": 30.1}}, "ground_state": {"method": "r²SCAN+rVV10", "program": "our DFT code", "energy_above_hull_meV_per_atom": 276, "magnetic_order": "none"}, "notes_on_the_results": {"notes": ["The basins leave out 4% of the cell, where the density is under 0.001 electrons per bohr³.", "The remaining notes are on the crystal's structure and ground state.", "Its volume ends 7% smaller than in the measured structure from which it began. The calculation leaves out thermal and zero-point expansion.", "In our tests on crystals of molecules, so narrow a gap in r²SCAN+rVV10 was typically 25 to 40% narrower than HSE06's, which may itself be too narrow."]}, "run_times": {"this_property": ["Our DFT code, r²SCAN+rVV10 single point with Bader charges (74 atoms, 56 k-points): 46 s on 16 vCPUs (AMD EPYC)."]}}